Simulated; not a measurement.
{"formula": "CeAl3", "space_group": "P6_3/mmc", "property": "electric field gradients and quadrupole couplings", "method": {"name": "r²SCAN", "program": "dft", "known_error": "In our tests on 74 crystals, none a known magnet or with a U, 83 quadrupole couplings lay typically 10% from the measured ones, but small ones can be far off, and in four salts with nearly degenerate d orbitals Fe's Mössbauer splittings were mostly 1.6 to 3 times too large."}, "notes": ["The gradients are for atoms at rest. Vzz is the tensor's principal value of largest size. A coupling is the size of eQVzz/h, for the isotope's tabulated quadrupole moment Q (Stone, IAEA, INDC(NDS)-0833, 2021).", "Spin–orbit coupling is left out, which can move the gradients at and beside Ce. In our tests it moved some heavy elements' by next to nothing, and Bi's in Bi₂Se₃ by over half.", "The remaining notes are on the crystal's structure and ground state.", "r²SCAN leaves the 4f electron of trivalent Ce at the Fermi level, which can make an insulator a metal. A partly filled 4f shell has several states in r²SCAN, and a calculation can end in one that is up to 0.1 eV per atom above the lowest.", "r²SCAN can give a metal moments that are too large, or that the real one lacks, and can choose the wrong order."], "caution": "The crystal's structure or ground state is in some doubt; see the notes after the results.", "values": {"sites": {"Ce": {"Vzz_1e21_V_per_m2": null}, "Al": {"Vzz_1e21_V_per_m2": 0.32, "asymmetry": 0.6, "Vzz_axis": "along c", "isotope": "27Al", "quadrupole_coupling_size_MHz": 1.15, "highest_NQR_line_MHz": 0.325}}}, "structure": {"cell": {"a": 6.541, "c": 4.581}, "sites": [["Ce", "2c", "1/3", "2/3", 0.25], ["Al", "6h", 0.8598, 0.7196, 0.25]], "relaxed_in": "r²SCAN", "starting_structure": "a calculated one from the Materials Project"}, "ground_state": {"method": "r²SCAN", "program": "dft", "energy_above_hull_meV_per_atom": 0, "magnetic_order": "antiferromagnetic", "kind_of_order_is_decided_in_this_method": false}, "notes_on_the_results": {"notes": ["In 10²¹ V/m², Vzz comes out as +2.5 (asymmetry 0.59) at Ce. That isn't given as a value, since the f shell may be partly filled, and this calculation can't be relied on for which of its orbitals are filled.", "By Löwdin's projections, Al's p orbital along the axis of Vzz holds 0.68 electrons, and the two across it 0.71 each on average. These counts move charge from anions to cations, so they compare only between sites with like neighbours, and to about 0.03 electron. In our tests an imbalance of under 0.2 electron followed the gradient poorly.", "The gradients are those of the magnetic state, whose order, uneven filling of the orbitals or slight distortion can give a site a gradient or an asymmetry that the structure's symmetry forbids. Where it makes a site's atoms differ, the largest is given. Vzz runs from +0.28 to +0.32 at Al. An NQR line leaves out the hyperfine field of that order, which would split it.", "The remaining notes are on the crystal's structure and ground state.", "Learned potentials relaxed some other structures of this formula and put them higher, and DFT didn't calculate them, so one may still be lower.", "The magnetic order is undecided, since the lowest states are too close to rank with confidence.", "A distortion to a lower symmetry strains the crystal by up to 0.4% and shifts atoms by up to 0.02 Å, which is averaged out in the structure that is given."]}, "run_times": {"this_property": ["r²SCAN single point with electric field gradients, 2 runs (16 atoms, spin-polarised): 99 s (288 k-points) and 3.7 min (560 k-points) on 16 vCPUs (AMD EPYC).", "r²SCAN single point (16 atoms, 288 k-points, spin-polarised): 1.8 min on 16 vCPUs (AMD EPYC).", "Together these used 1.9 vCPU-hours."]}}